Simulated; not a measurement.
{"formula": "In2SiClF5", "space_group": "I4mm", "property": "relaxed structure and formation energy", "method": {"name": "r²SCAN", "program": "dft", "known_error": "On oxides and halides in our tests, it missed measured formation enthalpies by 0.07 eV per atom and volumes by 1% on average. Its competing phases and elements may have used any of our builds. Put on one zero, their energies agreed within 0.13 meV per atom in nine of ten, but about one magnetic run in fifty ended in another state."}, "notes": ["A learned potential took the relaxation's first steps, and DFT finished it. No distortion of lower symmetry was looked for, except any that an order of spins or orbitals brings, so the crystal may be unstable against one.", "The hull is built from a list of measured and predicted phases of these elements, in the same method. Most of those were relaxed by a learned potential and then loosely by DFT, which in a few left the potential's cell as it was.", "A label such as F1 counts that element's sites, in the structure's order.", "Our list of phases has no other structure of this formula, so none was compared.", "The gap of a halide in r²SCAN is typically 25 to 35% too narrow, by our tests."], "values": {"formation_energy_eV_per_atom": -2.472, "energy_above_hull_meV_per_atom": 64, "cohesive_energy_eV_per_atom": 4.16, "band_gap_eV": 3.28, "gap_is_direct": false, "least_direct_gap_eV": 3.56, "density_g_per_cm3": 3.87, "volume_Å3_per_atom": 18.52, "magnetic_order": "none", "dimensions_of_bonding": 3, "is_polar": true, "nearest_neighbours_Å": {"Si–F": 1.67, "Si–Cl": 2.36, "In–F": 3.04}, "neighbours": {"In": "10 F (4 at 3.04, 4 at 3.17 and 2 at 3.18 Å) and 2 Cl at 3.17 Å", "Si": "5 F (1 at 1.67 and 4 at 1.68 Å) and 1 Cl at 2.36 Å [SiF₅Cl octahedron]", "Cl": "1 Si at 2.36 Å and 4 In at 3.17 Å", "F1": "1 Si at 1.67 Å and 4 In at 3.18 Å", "F2": "1 Si at 1.68 Å and 4 In (2 at 3.04 and 2 at 3.17 Å)"}, "shortest_distances_of_other_pairs_Å": {"In–Si": 3.69}, "lowest_mixture_of_other_formulas": [{"formula": "In2SiF6", "space_group": "Fmmm", "share_of_atoms": 0.5, "formation_energy_eV_per_atom": -2.758, "structure_is_by_analogy": true}, {"formula": "SiF4", "space_group": "I-43m", "share_of_atoms": 0.278, "formation_energy_eV_per_atom": -3.381, "structure_is_from": "the Materials Project"}, {"formula": "InCl", "space_group": "P2_13", "share_of_atoms": 0.222, "formation_energy_eV_per_atom": -0.98, "structure_is_from": "the Materials Project"}], "energy_above_that_mixture_meV_per_atom": 64}, "structure": {"cell": {"a": 6.335, "c": 8.305}, "sites": [["In", "4b", 0, 0.5, 0], ["Si", "2a", 0, 0, 0.2284], ["Cl", "2a", 0, 0, 0.513], ["F", "2a", 0, 0, 0.0277], ["F", "8c", 0.1873, 0.1873, 0.2383]], "relaxed_in": "r²SCAN", "before_relaxation": {"source": "a calculated one from the Alexandria database", "space_group": "I4mm", "cell": {"a": 6.409, "c": 8.551}, "sites": [["In", "4b", 0, 0.5, 0], ["Si", "2a", 0, 0, 0.2348], ["Cl", "2a", 0, 0, 0.5097], ["F", "2a", 0, 0, 0.0365], ["F", "8c", 0.1882, 0.1882, 0.2434]]}}, "notes_on_the_results": {"notes": ["Through its 2 Cl and 10 F, In shares faces with 6 In and 4 Si, and corners with 12 In. Through its 1 Cl and 5 F, Si shares faces with 8 In.", "The formation energy is relative to tetragonal In, diamond Si, Cl₂ molecules and F₂ molecules.", "No moments survive from a start with parallel spins.", "The band gap is indirect, from the zone-boundary point k = (0.5, 0.5, 0) to the zone-boundary point k = (0, 0, 1). The least direct gap lies at the zone-boundary point k = (0.5, 0.5, 0). Here k is in the reciprocal axes of the conventional cell."]}, "run_times": {"relaxation_and_ground_state": ["The learned potential PET-MAD, first guess at the structure, which DFT may not use (9 atoms): 17 s on 4 vCPUs (AMD EPYC).", "r²SCAN single point (9 atoms, 75 k-points, spin-polarised): 16 s on 4 vCPUs (Intel Xeon).", "r²SCAN relaxation, 2 runs (9 atoms): 33 s (6×6×6 k-mesh, 2 steps) and 46 s (75 k-points, 9 steps) on 4 vCPUs (Intel Xeon).", "r²SCAN single point with band energies, 3 runs (9 atoms, 75 k-points): from 23 s (bands at 59 k-points) to 23 s (bands at 30 k-points) on 4 vCPUs (Intel Xeon), summing to 69 s.", "Together these used 12 vCPU-minutes."]}}